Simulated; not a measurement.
{"material": "amorphous Hf₆₂Sc₂₄Al₁₄ oxide", "family": "amorphous high-κ oxides", "design": {"base": "Hf", "second": "Al", "second_percent": 14, "third": "Sc", "third_percent": 24, "fourth": null, "fourth_percent": 0, "nitrogen": 0}, "nominal_atomic_percent": {"Al": 4.98, "Hf": 22.06, "O": 64.41, "Sc": 8.54}, "method": "One cell of this glass, which learned potentials quenched from the melt and DFT then relaxed. One cell's values scatter about the glass's. Springs kept the hot anions from pairing. So fast a quench leaves more disorder than a real glass has, and the composition may really crystallise or unmix. VASP then calculated the cells in r²SCAN+rVV10 at one k-point, without spin. A cell counts as relaxed if no force is over 0.15 eV/Å. A learned potential proposes how the ions follow a strain or a field, and directions in which it slides are pinned. That can leave one cell's modulus a fifth too high. The moduli are Voigt's averages, an upper bound. Neighbours are counted within 1.32 times the cation's usual distance to its three nearest anions, and their means are over the cations. The mean bond length averages each kind of bond's median. The formation energy is from the elements' crystals and molecules, whose runs had their own cutoff and k-meshes, with no correction. The electrons' responses are plain r²SCAN's. The spectrum is of independent electrons on a finer mesh, with the empty bands raised by HSE06's shift. Tauc's line is fitted where α is 30,000 to 200,000 per cm, and no gap is given where it ends well below the cells' lowest transitions. The index is at 633 nm, from ε∞ in a finite field, with that spectrum's dispersion.", "check_against_measurements": {"summary": "Against measurements on dense films and bulk glasses of oxides and oxynitrides, this method's mean error, and its root-mean-square error in a change, were: density 1% low and 5% (45 cases); Young's modulus 18% low and 21% (29 cases); index 1% high and 3% (34 cases); dielectric constant κ 3% low and 37% (76 cases); Tauc gap 13% low and 23% (31 cases, and 1 with no value). Over amorphous materials of all sorts, they were 1% high and 2% for 50 bond lengths, and 1% high and 13% for 53 coordination numbers. No formation energy or thermal conductivity was compared.", "properties": {"density": {"bar": "met", "least_change_taken_as_resolved": "12%"}, "Young's modulus": {"bar": "missed, with an error in a change of 21% (23% among films), against a bar of 11% and 64% for predicting no change", "least_change_taken_as_resolved": "26%"}, "refractive index": {"bar": "missed, with an error in a change of 4.1% among films, against a bar of 3.5% and 19% for predicting no change", "least_change_taken_as_resolved": "7%"}, "dielectric constant κ": {"bar": "missed, with an error in a change of 37% (45% among films), against a bar of 15% and 90% for predicting no change", "least_change_taken_as_resolved": "57%"}, "Tauc gap": {"bar": "missed, with an error in a change of 23%, against a bar of 9% and 39% for predicting no change", "least_change_taken_as_resolved": "26%"}, "mean bond length": {"bar": "missed, with an error in a change of 2.7% among films, against a bar of 2% and 22% for predicting no change", "least_change_taken_as_resolved": "4%"}, "mean coordination number": {"bar": "missed, with an error in a change of 13% (15% among films), against a bar of 10% and 69% for predicting no change", "least_change_taken_as_resolved": "17%"}}}, "atoms_in_the_cell": {"Al": 5, "Hf": 22, "O": 65, "Sc": 9}, "density_g_per_cm3": 7.363, "youngs_modulus_gpa": 144.373, "mean_coordination": 6.139, "mean_bond_length_angstrom": 2.078, "formation_energy_ev_per_atom": -3.682, "bulk_modulus_gpa": 117.409, "shear_modulus_gpa": 55.74, "failures": [], "structure_from_the_learned_potential": {"cubic_cell_side_angstrom": 10.771, "positions_angstrom": {"Al": [[5.961, 8.148, 10.524], [2.853, 3.844, 2.403], [6.755, 5.828, 5.483], [10.282, 7.815, 3.36], [5.693, 2.023, 8.879]], "Hf": [[1.126, 2.995, 5.326], [3.136, 4.126, 9.703], [5.709, 3.744, 1.144], [5.384, 6.796, 2.322], [4.352, 3.694, 5.979], [8.123, 8.754, 5.718], [2.682, 9.031, 1.684], [2.797, 7.533, 9.396], [6.086, 0.578, 5.524], [10.589, 2.104, 8.771], [1.048, 8.177, 6.662], [5.547, 9.383, 7.91], [0.358, 9.935, 9.968], [2.643, 0.78, 7.437], [8.157, 0.1, 8.981], [9.676, 5.713, 5.579], [8.29, 7.205, 8.608], [0.52, 6.406, 0.923], [10.717, 3.539, 2.439], [2.319, 6.486, 4.057], [0.393, 5.318, 8.542], [8.14, 1.725, 0.973]], "O": [[2.791, 7.785, 5.513], [1.494, 8.22, 0.168], [6.395, 0.554, 7.739], [6.022, 1.862, 1.711], [7.688, 7.484, 10.572], [1.697, 2.677, 3.111], [10.148, 10.712, 8.292], [1.335, 3.453, 9.113], [6.325, 8.499, 1.674], [10.066, 6.742, 7.339], [9.953, 6.458, 9.87], [3.688, 9.084, 8.529], [10.204, 4.647, 0.908], [7.117, 1.675, 9.916], [0.759, 1.758, 6.988], [8.82, 1.752, 7.525], [1.714, 5.667, 10.215], [5.147, 10.52, 3.915], [9.645, 3.893, 8.776], [3.114, 3.013, 0.792], [10.133, 9.195, 5.947], [1.626, 5.131, 2.252], [7.548, 5.309, 8.918], [9.52, 7.055, 1.803], [9.569, 1.281, 10.315], [3.667, 4.0, 7.813], [0.052, 1.39, 4.626], [2.186, 10.038, 3.416], [1.067, 8.705, 8.6], [8.015, 4.537, 5.73], [1.331, 10.664, 0.984], [4.306, 10.756, 6.492], [1.564, 0.753, 9.313], [8.889, 7.331, 4.4], [8.053, 0.03, 5.339], [5.993, 7.476, 8.707], [4.396, 4.72, 2.411], [6.091, 3.261, 7.646], [5.29, 5.474, 6.32], [5.21, 3.595, 10.007], [2.905, 2.196, 5.94], [1.178, 7.576, 2.575], [6.304, 5.722, 0.915], [7.765, 3.718, 1.206], [9.232, 9.489, 10.364], [9.867, 1.803, 2.117], [9.951, 9.473, 2.839], [1.86, 10.069, 6.331], [0.296, 4.455, 6.55], [4.183, 7.894, 0.383], [6.341, 9.774, 9.834], [10.361, 4.299, 4.167], [4.048, 5.912, 9.521], [3.996, 1.416, 9.053], [6.337, 6.347, 3.902], [3.687, 7.686, 3.06], [6.096, 9.063, 5.952], [7.738, 10.701, 1.695], [1.905, 6.54, 7.768], [2.799, 4.576, 4.728], [7.694, 6.878, 6.556], [5.613, 2.442, 5.099], [3.962, 10.517, 1.094], [0.497, 6.92, 4.84], [8.014, 9.114, 7.798]], "Sc": [[8.347, 5.527, 0.321], [8.037, 3.603, 7.564], [9.99, 0.438, 6.211], [0.404, 0.281, 2.922], [2.931, 1.071, 0.062], [3.455, 9.621, 4.927], [5.75, 10.633, 2.042], [8.443, 8.838, 1.315], [5.544, 5.327, 8.382]]}}, "structure_relaxed_by_dft": {"cubic_cell_side_angstrom": 10.748, "positions_angstrom": {"Al": [[5.933, 8.126, 10.501], [2.866, 3.852, 2.485], [6.743, 5.821, 5.483], [10.259, 7.793, 3.353], [5.674, 2.029, 8.865]], "Hf": [[1.138, 2.971, 5.317], [3.132, 4.12, 9.698], [5.669, 3.739, 1.141], [5.381, 6.772, 2.326], [4.367, 3.67, 5.979], [8.097, 8.731, 5.687], [2.675, 9.007, 1.678], [2.781, 7.528, 9.378], [6.08, 0.578, 5.512], [10.572, 2.09, 8.761], [1.05, 8.148, 6.64], [5.525, 9.377, 7.893], [0.349, 9.911, 9.954], [2.63, 0.758, 7.442], [8.135, 0.093, 8.96], [9.67, 5.68, 5.558], [8.282, 7.205, 8.584], [0.506, 6.397, 0.908], [10.713, 3.538, 2.429], [2.322, 6.473, 4.03], [0.397, 5.3, 8.522], [8.127, 1.729, 0.975]], "O": [[2.785, 7.767, 5.487], [1.475, 8.214, 0.167], [6.375, 0.563, 7.723], [6.015, 1.853, 1.691], [7.658, 7.46, 10.54], [1.696, 2.644, 3.103], [10.134, 10.681, 8.269], [1.335, 3.431, 9.122], [6.302, 8.483, 1.663], [10.041, 6.709, 7.324], [9.932, 6.455, 9.843], [3.65, 9.108, 8.51], [10.175, 4.637, 0.899], [7.118, 1.694, 9.877], [0.764, 1.751, 6.983], [8.804, 1.74, 7.517], [1.702, 5.666, 10.18], [5.14, 10.504, 3.903], [9.628, 3.888, 8.762], [3.175, 3.033, 0.841], [10.104, 9.149, 5.933], [1.619, 5.117, 2.248], [7.526, 5.297, 8.897], [9.498, 7.042, 1.801], [9.554, 1.24, 10.3], [3.656, 4.019, 7.807], [0.057, 1.374, 4.624], [2.185, 10.013, 3.412], [1.055, 8.676, 8.579], [7.993, 4.53, 5.753], [1.327, 10.645, 0.987], [4.3, 0.002, 6.483], [1.559, 0.747, 9.306], [8.875, 7.293, 4.391], [8.041, 0.028, 5.324], [5.958, 7.468, 8.685], [4.4, 4.754, 2.428], [6.046, 3.241, 7.593], [5.264, 5.472, 6.292], [5.216, 3.598, 9.965], [2.915, 2.189, 5.955], [1.177, 7.564, 2.568], [6.276, 5.714, 0.894], [7.728, 3.714, 1.186], [9.204, 9.438, 10.315], [9.85, 1.809, 2.105], [9.928, 9.451, 2.839], [1.843, 10.045, 6.314], [0.32, 4.437, 6.536], [4.15, 7.904, 0.363], [6.325, 9.759, 9.819], [10.329, 4.272, 4.165], [4.037, 5.906, 9.531], [3.98, 1.438, 9.052], [6.356, 6.358, 3.901], [3.68, 7.67, 3.039], [6.071, 9.056, 5.936], [7.735, 10.672, 1.679], [1.911, 6.524, 7.74], [2.812, 4.522, 4.643], [7.665, 6.878, 6.554], [5.617, 2.439, 5.057], [3.948, 10.5, 1.101], [0.503, 6.886, 4.823], [7.985, 9.102, 7.77]], "Sc": [[8.313, 5.494, 0.281], [8.008, 3.585, 7.577], [9.973, 0.419, 6.205], [0.406, 0.28, 2.916], [2.924, 1.082, 0.093], [3.456, 9.608, 4.917], [5.744, 10.612, 2.024], [8.415, 8.808, 1.301], [5.514, 5.333, 8.368]]}}, "run_times": ["melt and quench on the learned potential PET-MAD-S 1.6 (with VASP's single points, to correct its pressure), 6 runs (96 to 104 atoms): 7,097 to 10,346 s each on 4 vCPUs (AMD EPYC).", "r²SCAN+rVV10 relaxation in VASP, 6 runs (96 to 104 atoms): 332 to 1,510 s each on 16 vCPUs (AMD EPYC, Intel Xeon).", "r²SCAN response to a field in VASP, 4 runs (96 to 104 atoms): 1,127 to 2,661 s each on 16 vCPUs (AMD EPYC, Intel Xeon).", "r²SCAN+rVV10 force constants in VASP, 4 runs (96 to 104 atoms): 804 to 1,437 s each on 16 vCPUs (AMD EPYC, Intel Xeon).", "r²SCAN+rVV10 elastic constants in VASP, 6 runs (96 to 104 atoms): 937 to 1,968 s each on 16 vCPUs (AMD EPYC).", "HSE06 levels in VASP, 4 runs (96 to 104 atoms): 311 to 473 s each on 16 vCPUs (AMD EPYC, Intel Xeon).", "r²SCAN optical spectrum in VASP, 4 runs (96 to 104 atoms): 871 to 1,238 s each on 16 vCPUs (AMD EPYC, Intel Xeon)."]}